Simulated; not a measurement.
{"formula": "NaLi3SiO4", "space_group": "I4_1/a", "property": "effective masses", "method": {"name": "r²SCAN without spin–orbit coupling or phonons, as the bare bands' conductivity masses, averaged over each edge's carriers at 300 K", "program": "The DFT code and BoltzTraP2 26.3.1", "known_error": "We have no test on bands as narrow as its holes', whose masses depend strongly on the functional, and whose real carriers often hop as small polarons, while in our tests the electrons' masses of 12 semiconductors were 8% off HSE06's."}, "notes": ["A carrier's mass is the harmonic mean over directions.", "The distance to the next band is the least at one k-point, among the states within 0.1 eV of the edge.", "Coordinates of k are in the reciprocal axes of the conventional cell.", "The remaining notes are on the crystal's structure and ground state.", "The gap in r²SCAN is typically 20 to 30% too narrow, by our tests."], "values": {"electron_mass_mₑ": 0.57, "electron_masses_by_direction_mₑ": {"in the ab plane": 0.56, "along c": 0.6}, "electron_density_of_states_mass_mₑ": 0.56, "effective_density_of_conduction_states_at_300_K_per_cm3": 1.1e+19, "conduction_bottom_at": "Γ", "distance_to_the_next_conduction_band_eV": 1.77, "hole_mass_mₑ": 13, "hole_masses_by_direction_mₑ": {"in the ab plane": 11, "along c": 19}, "hole_density_of_states_mass_mₑ": 14, "effective_density_of_valence_states_at_300_K_per_cm3": 1.3e+21, "valence_top_at": "near k = (0, 0, 0.58)", "distance_to_the_next_valence_band_eV": 0.0}, "structure": {"origin_choice": 2, "cell": {"a": 10.731, "c": 12.571}, "sites": [["Na", "16f", 0.2214, 0.0136, 0.4046], ["Li", "16f", 0.0003, 0.385, 0.3212], ["Li", "16f", 0.0201, 0.092, 0.056], ["Li", "16f", 0.03, 0.0895, 0.5632], ["Si", "16f", 0.0383, 0.0691, 0.8054], ["O", "16f", 0.0397, 0.3982, 0.9138], ["O", "16f", 0.0519, 0.4234, 0.7009], ["O", "16f", 0.0829, 0.4235, 0.1834], ["O", "16f", 0.0951, 0.4138, 0.453]], "relaxed_in": "r²SCAN", "starting_structure": "a measured one from the Crystallography Open Database"}, "ground_state": {"method": "r²SCAN", "program": "dft", "energy_above_hull_meV_per_atom": 0, "magnetic_order": "none"}, "run_times": {"this_property": ["r²SCAN single point with band energies, 6 runs (72 atoms, 16 k-points): from 13 s (bands at 14 k-points) to 3.2 min (bands at 320 k-points) on 16 vCPUs, summing to 7.7 min.", "BoltzTraP2, band interpolation and Boltzmann transport (72 atoms, 19 bands, 223 irreducible k-points): 6 s on 4 vCPUs (AMD EPYC).", "Together these used 2.1 vCPU-hours."]}}